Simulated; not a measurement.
{"formula": "AgGeF5", "space_group": "C2/c", "property": "electronic permittivity and Born charges", "method": {"name": "HSE06 perturbation theory, with the ions held, on the structure from r²SCAN", "program": "dft", "known_error": "In our tests of HSE06 on 19 crystals without moments, the electronic permittivity was typically 2% from the measured one, and at worst 35% too low."}, "notes": ["The indices and the reflectance, at normal incidence, hold well below the gap and above the vibrations, and the polarisability is by Clausius and Mossotti's relation. A single permittivity is a mean over directions, and the single index and the reflectance follow from the mean electronic permittivity. The principal indices are listed lowest first, and the birefringence is their spread.", "Tensors have x along a and y in the plane of a and b, and a Born tensor is that of the atom at its site's listed position, with a row for each direction of the field. An element's sites are numbered in the structure's order.", "The structure's stability wasn't tested in HSE06.", "The remaining notes are on the crystal's structure and ground state.", "r²SCAN puts Cu's and Ag's filled d levels too high, so such a compound's gap is typically 1 to 2 eV too narrow, and can close."], "values": {"electronic_permittivity": 2.1, "refractive_index": 1.45, "principal_refractive_indices": [1.432, 1.453, 1.466], "birefringence": 0.033, "reflectance_below_the_gap": 0.034, "electronic_polarisability_Å3_per_formula_unit": 6.68, "electronic_permittivity_tensor": [[2.12, 0, -0.01], [0, 2.05, 0], [-0.01, 0, 2.14]], "born_charges_e": [{"site": "Ag", "mean": 1.38, "tensor": [[1.39, 0, -0.11], [0, 1.31, 0], [-0.1, 0, 1.42]]}, {"site": "Ge", "mean": 3.7, "tensor": [[3.96, 0.17, 0.32], [0.38, 3.25, 0.08], [0.26, -0.06, 3.9]]}, {"site": "F1", "mean": -1.12, "tensor": [[-1.36, 0, -0.75], [0, -0.64, 0], [-0.74, 0, -1.37]]}, {"site": "F2", "mean": -0.99, "tensor": [[-0.99, -0.32, 0.08], [-0.32, -1.22, -0.08], [0.08, -0.11, -0.76]]}, {"site": "F3", "mean": -0.99, "tensor": [[-1.0, -0.08, 0.19], [-0.1, -0.75, -0.23], [0.22, -0.2, -1.21]]}]}, "structure": {"cell": {"a": 8.559, "b": 9.719, "c": 6.117, "beta": 125.13}, "sites": [["Ag", "4e", 0, 0.1296, 0.25], ["Ge", "4c", 0.25, 0.25, 0], ["F", "4e", 0, 0.6821, 0.25], ["F", "8f", 0.1588, 0.0887, 0.0122], ["F", "8f", 0.2378, 0.3068, 0.2651]], "relaxed_in": "r²SCAN", "starting_structure": "a calculated one from the Alexandria database"}, "ground_state": {"method": "r²SCAN", "program": "dft", "energy_above_hull_meV_per_atom": 0, "magnetic_order": "none"}, "run_times": {"this_property": ["HSE06 single point (14 atoms, 3×3×3 k-mesh): 16 s on 16 vCPUs (AMD EPYC).", "HSE06 DFPT permittivity and Born charges with their ground state (14 atoms, 3×3×3 k-mesh, further k-points of its own for the field's response): 78 s on 16 vCPUs (AMD EPYC).", "Together these used 25 vCPU-minutes."]}}